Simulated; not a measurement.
{"material": "amorphous HfAl₂O₅", "defect": "Mg in place of Al", "method": "These results are calculated by density functional theory, in the hybrid HSE06 unless a key names another functional. The film is modelled by 6 periodic cells, with no surface, which were chosen from 8 for a low energy and a wide gap. First the learned potential PET-MAD-S 1.6 quenched them from the melt at about 70 K/ps, with springs to keep hot anions from pairing. r²SCAN then aged each by keeping whichever of over 100 local disturbances lowered it, and r²SCAN+rVV10 relaxed it to zero stress. Plain r²SCAN then relaxed its atoms once more. Each site is a random Al atom of a cell. The film only relaxes about the defect, and isn't melted or annealed with it, so an impurity that was there during growth may be bonded otherwise. Our plane-wave PAW DFT code relaxed each charge at fixed volume and spin, first in r²SCAN (500 eV) from distorted starts and from the neighbouring charges' structures, and then in HSE06 (450 eV) from the best of those, at the k-point (¼, ¼, ¼), with Γ too for the band edges. Spin–orbit coupling and zero-point motion are left out. Charged cells have Kumagai and Oba's correction, and vertical levels that of Gake et al., both in our own code, with the film's dielectric constants from perturbation theory in r²SCAN, at Γ in one to three of its cells.", "known_error": "In our tests, mostly on vacancies, H and main-group guests in oxides and nitrides, a site's thermodynamic level in HSE06 moved by 0.05 eV in VASP at the same structures (root mean square), by 0.2 in a cell four times as large, and by 0.2 with 60% more starts, which moved a mean of six sites by 0.1. Most hardly moved, and a few by 1 eV or more. Those starts moved HSE06's vertical levels by 0.4 eV, and formation energies in both HSE06 and r²SCAN by 0.2, apart from two sites in Si₃N₄. Where we compared them, HSE06's gaps of such cells lay from about 1.5 eV under measured ones (SiO₂ and AlN) to about 1 over (Nb₂O₅), so whether a level near an edge is in a real film's gap isn't settled.", "check_against_measurements": "In HSE06, eleven vertical levels in amorphous oxides were 0.9 eV from measured absorption, photoemission and detrapping energies (root mean square), which misses our bar of 0.6, though an absorption also has the attraction that these leave out. The error in a change was 1.2 eV, against 2.1 for predicting none. HSE06's thermodynamic levels in two silicate glasses failed against redox potentials in melts: under 80% of pairs were in order, and changes were worse than predicting none. A melt compensates each charge and these cells don't, and the errors follow the defect's charge, by about 1 eV for each unit.", "definitions": "A level is the Fermi level at which two relaxed charges are equal in energy, whatever barrier lies between them. A vertical level keeps the atoms of its first charge, and has no attraction between electron and hole. Each method's edges are its own highest filled and lowest empty levels of the same cell with nothing added. They can be tail states, and they and the film's own traps can lie on the miscoordinated atoms that a fast quench leaves. U is the level at which a charge gains an electron less that at which it loses one. It is given only at sites where every carrier is on or beside the defect, and the spin on the Mg changes in both steps with no bond between anions made or broken, so its mean needn't be the difference of the mean levels. A carrier counts as spread if under about half of it lies in a sphere of 15 atoms' volume. So small a cell can't hold a shallow, hydrogen-like state. A state with no unpaired electron is spin-restricted. Each method has its own state of each charge, which is the lowest that it found, except that one with a spread carrier has to be 0.7 eV lower to count, and one with a carrier trapped elsewhere 0.5 eV. Charges that weren't tried can be lower, as the film itself can trap further carriers. A bond is any contact within 0.45 Å of the covalent radii's sum that no third atom bridges at over 80°. Formation energies have the Fermi level at the method's own valence edge, and exchange atoms with hcp Mg and fcc Al. They leave out what the glass itself gained, where undoing the defect shows a gain. If the Mg held all the change, its formal valence would be the charge plus 3. An atom's spin or share is that in its Voronoi cell.", "charges_tried": ["0", "−1"], "site": "1 of 6", "place_angstrom": [5.75, 8.58, 8.24], "bonds_of_the_Al_that_was_there_in_r2scan": "O at 1.76, O at 1.83, O at 1.83, O at 1.87, O at 1.91 Å", "the_host_cells_atoms_by_number_of_bonds_in_r2scan": {"Al": {"4": 7, "5": 19, "6": 2}, "Hf": {"5": 1, "6": 4, "7": 8, "8": 1}, "O": {"2": 2, "3": 48, "4": 20}}, "structure_before_relaxing_made_from_the_r2scan_host": {"lattice_angstrom": [[10.701, 0.429, -0.087], [0.432, 10.55, 0.058], [-0.091, 0.06, 11.03]], "positions_angstrom": {"Al1": [8.18, 1.33, 3.96], "Al2": [1.84, 8.14, 5.42], "Al3": [6.03, 7.65, 1.26], "Al4": [7.5, 6.1, 3.25], "Al5": [4.05, 1.26, 1.24], "Al6": [1.04, 1.0, 4.58], "Al7": [5.02, 3.07, 10.17], "Al8": [5.67, 1.06, 7.17], "Al9": [3.54, 5.79, 11.49], "Al10": [9.41, 4.62, 0.32], "Al11": [4.93, 4.91, 3.36], "Al12": [7.87, 7.43, 9.69], "Al13": [9.04, 1.75, 6.68], "Al14": [6.92, 3.25, 7.72], "Al15": [3.57, 0.97, 8.9], "Al16": [7.53, 7.32, 6.59], "Al17": [1.52, 2.68, 6.97], "Al18": [4.56, 9.72, 5.93], "Al19": [3.55, 9.8, 3.42], "Al20": [8.38, 9.15, 2.15], "Al21": [6.75, 5.09, 10.49], "Al22": [5.56, 7.41, 4.66], "Al23": [1.27, 4.99, 5.55], "Al24": [7.17, 3.0, 2.05], "Al25": [10.53, 2.21, 2.16], "Al26": [9.54, 9.46, 4.95], "Al27": [5.02, 1.67, 4.08], "Hf28": [1.59, 10.29, 7.63], "Hf29": [3.28, 8.94, -0.15], "Hf30": [6.68, 10.73, 10.71], "Hf31": [8.6, 4.65, 5.59], "Hf32": [10.26, 10.85, 10.45], "Hf33": [10.01, 4.77, 8.39], "Hf34": [0.98, 8.99, 2.26], "Hf35": [10.34, 6.63, 2.71], "Hf36": [1.98, 3.88, 2.41], "Hf37": [4.54, 4.37, 6.23], "Hf38": [2.85, 7.07, 8.22], "Hf39": [10.35, 7.93, 7.48], "Hf40": [1.39, 2.87, 10.62], "Hf41": [0.49, 6.99, 10.68], "O42": [7.77, 4.12, 0.75], "O43": [2.21, -0.12, 9.38], "O44": [5.91, 6.91, 2.87], "O45": [2.28, 8.47, 3.8], "O46": [3.92, 5.57, 7.66], "O47": [8.78, 2.19, 2.43], "O48": [4.36, 7.45, 0.81], "O49": [1.09, 3.23, 8.57], "O50": [11.25, 6.41, 8.71], "O51": [6.91, 9.18, 9.52], "O52": [6.84, 9.27, 1.28], "O53": [7.34, 1.5, 7.35], "O54": [7.25, 6.62, 4.98], "O55": [9.96, 6.26, 0.68], "O56": [0.4, 1.39, 6.24], "O57": [4.9, 4.82, 10.82], "O58": [1.22, 8.4, 8.51], "O59": [2.63, 2.28, 1.32], "O60": [0.47, 9.01, 6.15], "O61": [5.11, 2.75, 7.21], "O62": [5.61, 2.14, 0.77], "O63": [2.95, 10.68, 4.95], "O64": [8.56, 2.8, 5.08], "O65": [6.7, 4.52, 6.45], "O66": [4.15, 0.7, 2.89], "O67": [4.6, 5.9, 4.83], "O68": [1.1, 2.42, 3.57], "O69": [1.18, 7.02, 1.69], "O70": [2.02, 4.62, 0.33], "O71": [8.42, 10.05, 3.61], "O72": [3.07, 8.68, 6.64], "O73": [6.48, 3.74, 9.33], "O74": [4.26, 8.16, 9.1], "O75": [5.04, 10.22, 7.71], "O76": [9.79, 9.53, 1.17], "O77": [8.03, 0.95, 10.65], "O78": [5.19, 0.65, 5.5], "O79": [3.66, 5.06, 2.17], "O80": [6.91, 6.78, 0.01], "O81": [4.58, 10.53, 11.15], "O82": [8.78, 3.42, 7.53], "O83": [1.17, 5.21, 3.82], "O84": [10.11, 3.74, 10.13], "O85": [3.32, 2.5, 9.88], "O86": [9.06, 6.25, 7.04], "O87": [5.36, 1.34, 9.22], "O88": [10.69, 4.52, 6.23], "O89": [0.11, 0.19, 3.27], "O90": [10.96, 1.52, 0.46], "O91": [6.58, 1.87, 3.36], "O92": [1.4, 6.61, 6.29], "O93": [8.47, 5.59, 9.7], "O94": [8.94, 0.54, 5.42], "O95": [8.76, 8.59, 6.32], "O96": [2.52, 6.86, 10.29], "O97": [2.85, 9.69, 1.76], "O98": [2.57, 1.3, 7.43], "O99": [10.47, 8.35, 3.78], "O100": [6.9, 7.16, 8.23], "O101": [4.43, 3.36, 4.22], "O102": [6.62, 4.52, 2.99], "O103": [9.51, 8.24, 9.44], "O104": [2.5, 3.84, 6.05], "O105": [8.4, 7.4, 2.43], "O106": [5.84, 8.25, 6.37], "O107": [10.1, 0.73, 8.36], "O108": [1.08, 8.97, 11.05], "O109": [10.76, 3.94, 1.51], "O110": [9.09, 5.32, 3.73], "O111": [4.79, 8.92, 4.29], "Mg112": [5.75, 8.58, 8.24]}}, "gap_in_hse06_ev": 5.98, "gap_in_r2scan_ev": 4.72, "levels": [{"charges": "0/−1", "above_valence_edge_in_hse06_ev": 0.85, "below_conduction_edge_in_hse06_ev": 5.13, "above_valence_edge_in_r2scan_ev": 0.11, "notes_on_hse06": ["Here the spin changes on the atoms beside the Mg, and hardly on the Mg itself."]}], "vertical_levels": [{"from_charge": "0", "to_charge": "−1", "above_valence_edge_in_hse06_ev": 2.4, "below_conduction_edge_in_hse06_ev": 3.58}], "states_in_hse06": [{"charge": "0", "unpaired_electrons": 1, "carriers": "on or beside the defect", "lowest_of_the_charges_tried_at_fermi_levels": "below 0.85 eV", "formation_energy_in_r2scan_ev": 3.73, "bonds_of_the_added_Mg": "O at 1.91, O at 1.96, O at 1.96, O at 1.99, O at 2.02 Å", "atoms_with_most_spin": [{"atom": "O74", "spin": 0.82, "from_the_added_atom_angstrom": 2.0, "bonds": "Mg at 1.96, Hf at 2.15, Hf at 2.21 Å"}], "other_minima": [{"uncorrected_energy_over_this_in_hse06_ev": -0.32, "unpaired_electrons": 1, "carriers": "some trapped elsewhere in the film"}], "unpaired_electrons_tried_in_either_method": [1], "starts": {"HSE06": 4, "r²SCAN": 9}, "largest_force_ev_per_angstrom": 0.043, "relaxed_positions_of_atoms_that_moved_over_0.15_angstrom": {"Hf38": [2.68, 6.96, 8.18], "O51": [7.05, 9.14, 9.66], "O74": [4.09, 8.25, 9.15]}}, {"charge": "−1", "unpaired_electrons": 0, "lowest_of_the_charges_tried_at_fermi_levels": "above 0.85 eV", "formation_energy_in_r2scan_ev": 3.84, "correction_included_in_hse06_ev": 0.11, "bonds_of_the_added_Mg": "O at 1.89, O at 1.94, O at 1.98, O at 2.00, O at 2.06 Å", "unpaired_electrons_tried_in_either_method": [0], "starts": {"HSE06": 1, "r²SCAN": 7}, "largest_force_ev_per_angstrom": 0.026, "relaxed_positions_of_atoms_that_moved_over_0.15_angstrom": {"O51": [7.07, 9.17, 9.64], "O74": [4.14, 8.24, 9.19]}}]}